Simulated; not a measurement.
{"material": "amorphous SnO₂", "defect": "electrons trapped by the film itself, singly and as a closed-shell pair", "method": "These results are calculated by density functional theory, in the hybrid HSE06 unless a key names another functional. The film is modelled by 6 periodic cells, with no surface, which were chosen from 8 for a low energy and a wide gap. First the learned potential PET-MAD-S 1.6 quenched them from the melt at about 60 K/ps, with springs to keep hot anions from pairing. r²SCAN then aged each by keeping whichever of over 100 local disturbances lowered it, and r²SCAN+rVV10 relaxed it to zero stress. Plain r²SCAN then relaxed its atoms once more. Each site is one cell, with the deepest trap that was found in it at each charge. A pair can lie elsewhere than a single carrier, or switch several bonds, so U needn't be one trap's. Our plane-wave PAW DFT code relaxed each charge at fixed volume and spin, first in r²SCAN (500 eV) from distorted starts and from the neighbouring charges' structures, and then in HSE06 (450 eV) from the best of those, at the k-point (¼, ¼, ¼), with Γ too for the band edges. Spin–orbit coupling and zero-point motion are left out. Charged cells have Kumagai and Oba's correction, and vertical levels that of Gake et al., both in our own code, with the film's dielectric constants from perturbation theory in r²SCAN, at Γ in one to three of its cells.", "known_error": "In our tests, mostly on vacancies, H and main-group guests in oxides and nitrides, a site's thermodynamic level in HSE06 moved by 0.05 eV in VASP at the same structures (root mean square), by 0.2 in a cell four times as large, and by 0.2 with 60% more starts, which moved a mean of six sites by 0.1. Most hardly moved, and a few by 1 eV or more. Those starts moved HSE06's vertical levels by 0.4 eV, and formation energies in both HSE06 and r²SCAN by 0.2, apart from two sites in Si₃N₄. Where we compared them, HSE06's gaps of such cells lay from about 1.5 eV under measured ones (SiO₂ and AlN) to about 1 over (Nb₂O₅), so whether a level near an edge is in a real film's gap isn't settled.", "check_against_measurements": "In HSE06, eleven vertical levels in amorphous oxides were 0.9 eV from measured absorption, photoemission and detrapping energies (root mean square), which misses our bar of 0.6, though an absorption also has the attraction that these leave out. The error in a change was 1.2 eV, against 2.1 for predicting none. HSE06's thermodynamic levels in two silicate glasses failed against redox potentials in melts: under 80% of pairs were in order, and changes were worse than predicting none. A melt compensates each charge and these cells don't, and the errors follow the defect's charge, by about 1 eV for each unit.", "definitions": "A level is the Fermi level at which two relaxed charges are equal in energy, whatever barrier lies between them. A vertical level keeps the atoms of its first charge, and has no attraction between electron and hole. Each method's edges are its own highest filled and lowest empty levels of the same cell with nothing added. They can be tail states, and they and the film's own traps can lie on the miscoordinated atoms that a fast quench leaves. U is the level at which a charge gains an electron less that at which it loses one. A carrier counts as spread if under about half of it lies in a sphere of 15 atoms' volume. So small a cell can't hold a shallow, hydrogen-like state. A state with no unpaired electron is spin-restricted. Each method has its own state of each charge, which is the lowest that it found, except that one with a spread carrier has to be 0.7 eV lower to count. Charges that weren't tried can be lower, as the film itself can trap further carriers. A bond is any contact within 0.45 Å of the covalent radii's sum that no third atom bridges at over 80°. An atom's spin or share is that in its Voronoi cell.", "charges_tried": ["0", "−1", "−2"], "site": "2 of 6", "the_host_cells_atoms_by_number_of_bonds_in_r2scan": {"O": {"2": 4, "3": 56, "4": 10}, "Sn": {"5": 3, "6": 23, "7": 9}}, "structure_before_relaxing_made_from_the_r2scan_host": {"lattice_angstrom": [[10.684, 0.079, 0.091], [0.08, 10.885, -0.534], [0.09, -0.547, 10.943]], "positions_angstrom": {"O1": [8.54, 5.95, 9.54], "O2": [9.64, 9.65, 10.54], "O3": [2.0, 9.59, 6.61], "O4": [3.53, 5.63, 8.74], "O5": [5.87, 1.41, 10.62], "O6": [6.85, 0.11, 1.26], "O7": [3.87, 0.98, 1.04], "O8": [8.91, 6.04, 1.43], "O9": [4.25, 3.49, 10.02], "O10": [4.95, 7.93, 4.09], "O11": [1.84, 1.67, 6.07], "O12": [7.99, 8.51, 0.15], "O13": [8.83, 10.23, 6.67], "O14": [2.06, 0.23, 3.37], "O15": [10.3, 2.63, 3.07], "O16": [9.16, 7.64, 7.23], "O17": [1.13, 5.46, -0.35], "O18": [10.37, 3.08, 8.44], "O19": [6.33, 6.54, 7.89], "O20": [7.32, 1.77, 6.34], "O21": [7.61, 7.57, 5.33], "O22": [5.47, 6.43, 10.62], "O23": [8.42, 0.75, 9.79], "O24": [5.09, 8.65, 7.17], "O25": [8.56, 5.65, 3.9], "O26": [0.25, 7.4, 5.25], "O27": [2.28, 2.73, 3.47], "O28": [2.45, 8.67, 4.12], "O29": [8.01, 2.98, 4.08], "O30": [2.71, 10.86, 9.08], "O31": [10.23, 0.19, 2.75], "O32": [5.16, 9.18, 9.87], "O33": [7.83, -0.03, 3.62], "O34": [2.99, 7.88, 9.74], "O35": [8.17, 4.74, 6.55], "O36": [3.17, 7.04, 6.53], "O37": [9.96, 8.47, 2.33], "O38": [4.56, 3.54, 1.83], "O39": [2.04, 3.08, 0.85], "O40": [3.33, 5.92, 1.43], "O41": [6.21, 5.95, 1.94], "O42": [7.56, 8.81, 8.74], "O43": [4.84, 2.38, 5.44], "O44": [2.49, 4.12, 6.51], "O45": [5.7, 3.92, 7.39], "O46": [1.6, 10.46, 0.39], "O47": [0.34, 8.66, 8.39], "O48": [0.48, 5.07, 2.32], "O49": [5.03, 0.73, 3.43], "O50": [10.56, 10.27, 4.71], "O51": [9.55, 3.29, 11.33], "O52": [2.69, 5.81, 3.93], "O53": [1.7, 7.96, 1.78], "O54": [6.39, -0.06, 8.2], "O55": [0.21, 0.35, 8.24], "O56": [5.79, 5.1, 4.61], "O57": [9.85, 1.99, 6.09], "O58": [2.15, 2.53, 8.98], "O59": [0.2, 1.68, 0.08], "O60": [10.86, 7.25, 10.48], "O61": [7.4, 2.97, 1.64], "O62": [6.3, 10.06, 5.16], "O63": [7.15, 8.34, 2.58], "O64": [0.75, 5.83, 7.62], "O65": [4.14, 1.62, 8.04], "O66": [10.81, 4.8, 5.43], "O67": [3.81, -0.05, 5.98], "O68": [7.86, 2.95, 8.66], "O69": [4.33, 9.07, 1.82], "O70": [6.73, 4.84, -0.43], "Sn71": [3.39, 7.47, 2.79], "Sn72": [6.72, -0.47, 10.16], "Sn73": [9.26, 6.26, 5.73], "Sn74": [3.28, 1.38, 4.55], "Sn75": [2.43, 4.4, 2.45], "Sn76": [11.27, 3.11, 10.31], "Sn77": [6.7, 6.65, 3.78], "Sn78": [5.98, 9.79, 3.19], "Sn79": [-0.05, 9.17, 6.4], "Sn80": [3.5, 9.87, 0.16], "Sn81": [9.11, 4.2, 2.53], "Sn82": [7.84, 2.51, 10.61], "Sn83": [1.68, 6.39, 9.24], "Sn84": [3.55, 2.18, -0.57], "Sn85": [7.34, 6.72, 0.41], "Sn86": [6.68, 3.61, 5.5], "Sn87": [8.7, 9.86, 1.45], "Sn88": [0.61, 3.25, 6.6], "Sn89": [1.08, 1.45, 1.98], "Sn90": [4.81, 7.34, 8.83], "Sn91": [10.78, 6.82, 1.3], "Sn92": [2.24, 0.61, 7.71], "Sn93": [4.94, 5.12, 0.56], "Sn94": [7.27, 4.88, 8.37], "Sn95": [0.85, 9.46, 3.05], "Sn96": [3.68, 8.76, 5.74], "Sn97": [0.62, 10.27, 9.58], "Sn98": [3.81, 3.76, 8.0], "Sn99": [8.89, 1.33, 7.81], "Sn100": [5.7, 1.81, 1.82], "Sn101": [1.74, 5.98, 5.78], "Sn102": [5.56, 0.88, 6.69], "Sn103": [9.27, 7.87, 9.33], "Sn104": [7.16, 8.94, 6.75], "Sn105": [9.19, 1.29, 4.32]}}, "gap_in_hse06_ev": 2.18, "gap_in_r2scan_ev": 1.09, "levels": [{"charges": "0/−1", "above_valence_edge_in_hse06_ev": null, "below_conduction_edge_in_hse06_ev": null, "notes_on_hse06": ["Here there is no value, as a carrier is spread over the cell at charge −1."]}, {"charges": "−1/−2", "above_valence_edge_in_hse06_ev": null, "below_conduction_edge_in_hse06_ev": null, "notes_on_hse06": ["Here there is no value, as a carrier is spread over the cell at charge −1 and −2."]}, {"charges": "0/−2", "above_valence_edge_in_hse06_ev": null, "below_conduction_edge_in_hse06_ev": null, "notes_on_hse06": ["Here there is no value, as a carrier is spread over the cell at charge −2."]}], "states_in_hse06": [{"charge": "0", "unpaired_electrons": 0, "lowest_of_the_charges_tried_at_fermi_levels": "throughout the gap", "unpaired_electrons_tried_in_either_method": [0], "starts": {"HSE06": 1, "r²SCAN": 1}, "largest_force_ev_per_angstrom": 0.021}, {"charge": "−1", "unpaired_electrons": 1, "carriers": "some spread over the cell", "atoms_with_most_spin": [{"atom": "Sn100", "spin": 0.04, "bonds": "O at 2.06, O at 2.06, O at 2.07, O at 2.12, O at 2.15, O at 2.15 Å"}], "unpaired_electrons_tried_in_either_method": [1], "starts": {"HSE06": 6, "r²SCAN": 11}, "largest_force_ev_per_angstrom": 0.006}, {"charge": "−2", "unpaired_electrons": 0, "carriers": "some spread over the cell", "unpaired_electrons_tried_in_either_method": [0], "starts": {"HSE06": 1, "r²SCAN": 26}, "largest_force_ev_per_angstrom": 0.01}]}